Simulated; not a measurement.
{"material": "amorphous Zr₀.₇La₀.₃O₁.₈₅ on monolayer MoS₂", "family": "amorphous insulators on monolayer channels", "design": {"channel": "MoS2", "host": "Zr", "guest": "La", "share": 0.3, "nitrogen": 0}, "what": "one periodic stack of amorphous Zr₀.₇La₀.₃O₁.₈₅ and monolayer MoS₂, with two interfaces", "formula": "La12Mo12Zr28H8O78S24", "method": "A stack is periodic, with one perfect trigonal prismatic sheet of 12 formula units between the two faces of a film of the insulator. The film was melted and quenched alone by the learned potential PET-MAD, with every mass set to 25 u, and four hydrogens on each face, which extra anions balance (two H₂O in an oxide). Restraints kept it within 21 Å, the anions apart, and each hydrogen on an anion near its face. That potential, with D3's dispersion, laid the sheet on the film and set the stack's height. Then r²SCAN+rVV10 relaxed its atoms for up to about eight steps at Γ, and r²SCAN at one other k-point lined up the sheet and the film's middle by the potentials at their atoms. The insulator's edges are medians over 6 cells of the glass alone, which PET-MAD quenched and r²SCAN relaxed. They are from PBE0 with 1/ε∞ of exact exchange, in one snapshot of PET-MAD's zero-point and 300 K vibrations. The sheet is cut from the 2H crystal, as r²SCAN+rVV10 relaxes that. Its edges are the free sheet's in HSE06, each moved as spin–orbit coupling moves r²SCAN's. The code is our DFT code, but for the crystal, the spin–orbit shifts and the glass's ε∞, which are VASP's.", "check_against_measurements": {"summary": "This method failed its check, against 20 barriers for holes by photoemission on MoS₂ and WS₂ of one or more layers. A change of insulator was 1.31 eV off (root mean square), where 0.5 was allowed and predicting no change gives 1.28. The values were 1.0 eV off, and the worst, one each of TiO₂ and ZnO, 2.5 eV. Three changes of channel on silica were 0.95 eV off, against 0.57. Six conduction edges by internal photoemission were from 0.4 eV too low to 1.4 eV too high. These figures are from before hydrogen was tethered to the anions in the melt. The channel's gap, which the barrier for electrons subtracts, is unchecked, as are the density, the permittivity and the bonds.", "properties": {}}, "caveats": ["The barriers rest on the dipoles of the film's faces, which the potential and the assumed amount of hydrogen set, and the standard errors leave that out. The potential feels no long-range field, and nothing keeps a film unpolarised. So a stack's barriers are for the film's middle, between faces whose own can differ by 2 eV. An insulator that is grown on a sheet may meet it quite differently, and its screening of the sheet's gap isn't included.", "A stack has a gap if r²SCAN gives it over 0.3 eV at its one k-point. The others are averaged in, and the mean is unsound if they are the majority.", "By our own rule, a cell is partly crystallised if its cations' strongest Bragg peak is over half a perfect crystal's. Glassy ones have 0.15 to 0.4 of it, and some lie between.", "The hybrid's gaps of these glasses can miss those of real films by about 2 eV either way. Silica's is 9.9 eV against a measured 8.9 (Afanas'ev and Stesmans, 2000).", "The quick quench leaves defects in some films, such as molecules of water, or silicon with under four anions."], "against_photoemission": "This very pair wasn't compared. In the check's ZrO₂ on monolayer MoS₂, the barrier for holes is 1.51 eV below one group's measured value. In the check's ZrO₂ on multilayer MoS₂, the barrier for holes is 0.23 eV above one group's measured value. Those two groups' measurements conflict by about 1.7 eV, once the calculated change with thickness is allowed for. This design may miss by another amount.", "this_stack": {"electron_barrier_ev": 2.565, "hole_barrier_ev": 1.069, "r2scan_gap_at_one_k_point_ev": 1.921}, "mean_of_all_stacks": {"electron_barrier_ev": 2.478, "hole_barrier_ev": 1.16, "percent_with_a_gap": 100.0}, "partly_crystallised": false, "strongest_bragg_peak_of_the_cations": 0.294, "closest_pair_across_without_hydrogen": {"atoms": "S–O", "angstrom": 2.83}, "hydrogens_on_no_anion": 0, "oxygens_with_two_or_more_hydrogens": 1, "quench_ps": 14.4, "structure_from_learned_potential": {"lattice_angstrom": [[11.0, 0.0, 0.0], [-5.5, 9.526, 0.0], [0.0, 0.0, 24.26]], "sites_fractional": [["Mo", 0.1479, 0.6404, 0.0494], ["S", 0.8149, 0.3055, 0.9844], ["S", 0.8155, 0.3073, 0.1129], ["Mo", 0.315, 0.9714, 0.049], ["S", 0.9816, 0.638, 0.9841], ["S", 0.9794, 0.6388, 0.1125], ["Mo", 0.1475, 0.1387, 0.0501], ["S", 0.8143, 0.8062, 0.9847], ["S", 0.8157, 0.8061, 0.1133], ["Mo", 0.3156, 0.4727, 0.0505], ["S", 0.9835, 0.1399, 0.986], ["S", 0.9812, 0.1404, 0.1138], ["Mo", 0.4797, 0.8038, 0.0502], ["S", 0.149, 0.4733, 0.9862], ["S", 0.1471, 0.473, 0.1136], ["Mo", 0.4836, 0.3062, 0.0499], ["S", 0.1476, 0.9728, 0.9849], ["S", 0.1431, 0.9667, 0.1112], ["Mo", 0.6487, 0.6398, 0.0491], ["S", 0.3169, 0.3057, 0.9877], ["S", 0.3152, 0.305, 0.1143], ["Mo", 0.8153, 0.972, 0.0496], ["S", 0.4795, 0.6375, 0.9858], ["S", 0.4823, 0.6393, 0.1143], ["Mo", 0.6491, 0.1404, 0.0491], ["S", 0.3153, 0.8053, 0.985], ["S", 0.3152, 0.8066, 0.1135], ["Mo", 0.8151, 0.4723, 0.0483], ["S", 0.4819, 0.1398, 0.9853], ["S", 0.483, 0.1389, 0.1129], ["Mo", 0.9782, 0.8028, 0.0477], ["S", 0.6481, 0.473, 0.9845], ["S", 0.6508, 0.474, 0.113], ["Mo", 0.9806, 0.3059, 0.0493], ["S", 0.6444, 0.9696, 0.9871], ["S", 0.6484, 0.9733, 0.1137], ["Zr", 0.3947, 0.8738, 0.5551], ["Zr", 0.251, 0.7931, 0.432], ["O", 0.8073, 0.738, 0.6266], ["O", 0.4915, 0.229, 0.4576], ["O", 0.5916, 0.0872, 0.8088], ["La", 0.9009, 0.8996, 0.7157], ["O", 0.4529, 0.9584, 0.2661], ["O", 0.6109, 0.5879, 0.3336], ["Zr", 0.7789, 0.1059, 0.5936], ["Zr", 0.193, 0.082, 0.3613], ["Zr", 0.5234, 0.7072, 0.3393], ["O", 0.3676, 0.555, 0.4048], ["Zr", 0.1058, 0.9121, 0.2299], ["Zr", 0.7756, 0.5946, 0.4902], ["O", 0.2889, 0.1752, 0.5711], ["O", 0.0982, 0.5967, 0.4563], ["O", 0.6236, 0.7399, 0.7667], ["O", 0.6615, 0.2391, 0.243], ["O", 0.0952, 0.1556, 0.7484], ["Zr", 0.989, 0.6766, 0.7822], ["O", 0.4801, 0.6164, 0.5521], ["O", 0.5872, 0.5383, 0.4547], ["Zr", 0.4309, 0.1442, 0.6297], ["Zr", 0.3233, 0.5186, 0.6126], ["O", 0.1475, 0.7573, 0.8509], ["O", 0.7948, 0.0647, 0.8784], ["O", 0.1363, 0.7066, 0.3579], ["O", 0.2496, 0.8885, 0.5065], ["O", 0.7856, 0.3133, 0.7317], ["O", 0.9579, 0.6899, 0.5365], ["La", 0.0515, 0.3571, 0.7224], ["O", 0.5088, 0.6393, 0.6608], ["O", 0.8703, 0.6734, 0.4095], ["O", 0.9471, 0.2071, 0.6442], ["La", 0.3527, 0.2818, 0.7432], ["O", 0.2681, 0.6725, 0.5864], ["Zr", 0.9566, 0.54, 0.3908], ["O", 0.0988, 0.2087, 0.3381], ["O", 0.5776, 0.3602, 0.8004], ["O", 0.474, 0.0992, 0.5464], ["O", 0.6568, 0.7639, 0.8787], ["O", 0.9074, 0.0488, 0.555], ["La", 0.1832, 0.5316, 0.8477], ["O", 0.0516, 0.9908, 0.6305], ["O", 0.6294, 0.8242, 0.4151], ["O", 0.6718, 0.0928, 0.4686], ["O", 0.1654, 0.3823, 0.562], ["O", 0.8167, 0.6187, 0.7336], ["Zr", 0.6472, 0.7661, 0.6033], ["O", 0.4148, 0.8456, 0.3714], ["La", 0.0201, 0.1237, 0.8369], ["O", 0.6952, 0.4389, 0.5494], ["O", 0.9298, 0.8205, 0.8087], ["O", 0.1244, 0.8249, 0.7245], ["La", 0.3337, 0.9422, 0.7895], ["O", 0.3717, 0.6606, 0.287], ["Zr", 0.908, 0.0562, 0.2976], ["O", 0.298, 0.0752, 0.2053], ["O", 0.2436, 0.3294, 0.6578], ["O", 0.159, 0.7404, 0.2253], ["O", 0.3159, 0.4816, 0.7755], ["Zr", 0.5051, 0.663, 0.469], ["La", 0.0332, 0.5035, 0.5462], ["O", 0.5321, 0.3741, 0.2405], ["O", 0.3974, 0.7764, 0.4799], ["O", 0.0142, 0.0228, 0.2397], ["Zr", 0.8287, 0.7398, 0.334], ["O", 0.4016, 0.835, 0.7118], ["O", 0.0068, 0.5712, 0.6403], ["Zr", 0.2953, 0.0971, 0.4926], ["O", 0.8755, 0.1953, 0.2598], ["Zr", 0.1128, 0.1907, 0.6012], ["O", 0.7295, 0.9366, 0.6564], ["La", 0.7558, 0.4856, 0.6555], ["O", 0.9673, 0.9452, 0.3625], ["O", 0.2021, 0.3355, 0.8785], ["O", 0.2479, 0.568, 0.6805], ["O", 0.2202, 0.9544, 0.2996], ["O", 0.7959, 0.1009, 0.3633], ["O", 0.2476, 0.2224, 0.4259], ["O", 0.2586, 0.9821, 0.4134], ["O", 0.512, 0.3397, 0.6583], ["O", 0.7973, 0.009, 0.7732], ["O", 0.7977, 0.4559, 0.3325], ["O", 0.8306, 0.2788, 0.5492], ["Zr", 0.6413, 0.8938, 0.8308], ["O", 0.2714, 0.116, 0.8258], ["Zr", 0.7266, 0.3122, 0.8071], ["Zr", 0.7995, 0.2723, 0.3149], ["O", 0.6012, 0.1731, 0.3524], ["O", 0.4231, 0.7749, 0.8154], ["Zr", 0.6566, 0.2607, 0.5067], ["O", 0.3761, 0.2207, 0.3235], ["O", 0.8542, 0.5117, 0.8359], ["O", 0.5983, 0.9115, 0.5658], ["O", 0.1185, 0.5958, 0.7623], ["O", 0.7242, 0.851, 0.3064], ["O", 0.9983, 0.3276, 0.8152], ["O", 0.7893, 0.4225, 0.4508], ["O", 0.0718, 0.9946, 0.4986], ["Zr", 0.604, 0.0183, 0.3961], ["La", 0.5638, 0.3744, 0.3807], ["La", 0.8926, 0.0291, 0.4567], ["O", 0.9984, 0.3932, 0.3587], ["O", 0.3015, 0.9122, 0.622], ["Zr", 0.4248, 0.6691, 0.7393], ["Zr", 0.2921, 0.789, 0.2947], ["O", 0.0274, 0.2674, 0.4552], ["O", 0.93, 0.7463, 0.2695], ["La", 0.6399, 0.0525, 0.7151], ["Zr", 0.1576, 0.3532, 0.3977], ["Zr", 0.9634, 0.8649, 0.5634], ["O", 0.3989, 0.0976, 0.7127], ["Zr", 0.1956, 0.7281, 0.6701], ["O", 0.7635, 0.7751, 0.52], ["O", 0.6279, 0.1509, 0.6334], ["La", 0.6926, 0.6141, 0.8276], ["Zr", 0.4369, 0.1316, 0.2628], ["H", 0.5031, 0.4403, 0.2507], ["H", 0.6896, 0.1893, 0.2181], ["H", 0.6223, 0.4239, 0.2227], ["H", 0.08, 0.648, 0.2196], ["H", 0.3334, 0.1645, 0.8562], ["H", 0.1158, 0.7878, 0.8822], ["H", 0.2736, 0.3405, 0.9027], ["H", 0.7861, 0.0478, 0.9174]]}, "structure_after_r2scan": {"lattice_angstrom": [[11.0, 0.0, 0.0], [-5.5, 9.526, 0.0], [0.0, 0.0, 24.26]], "sites_fractional": [["Mo", 0.1392, 0.6021, 0.0512], ["S", 0.8059, 0.2666, 0.9843], ["S", 0.806, 0.2674, 0.1135], ["Mo", 0.3072, 0.9338, 0.0505], ["S", 0.9736, 0.6004, 0.985], ["S", 0.9693, 0.5986, 0.1143], ["Mo", 0.1397, 0.1018, 0.0504], ["S", 0.8059, 0.7671, 0.9847], ["S", 0.8046, 0.7671, 0.114], ["Mo", 0.3059, 0.4341, 0.05], ["S", 0.9759, 0.1024, 0.9857], ["S", 0.9719, 0.1018, 0.114], ["Mo", 0.4716, 0.7656, 0.0505], ["S", 0.1396, 0.4378, 0.9866], ["S", 0.1386, 0.4336, 0.1148], ["Mo", 0.4725, 0.2669, 0.0498], ["S", 0.1395, 0.9338, 0.986], ["S", 0.1354, 0.9305, 0.1131], ["Mo", 0.6389, 0.6009, 0.0491], ["S", 0.3065, 0.2674, 0.9859], ["S", 0.3067, 0.2683, 0.1145], ["Mo", 0.8063, 0.9341, 0.0493], ["S", 0.4709, 0.5998, 0.9852], ["S", 0.473, 0.5995, 0.1146], ["Mo", 0.6395, 0.1006, 0.0492], ["S", 0.3057, 0.7667, 0.986], ["S", 0.3076, 0.7679, 0.1152], ["Mo", 0.8059, 0.4332, 0.0488], ["S", 0.4719, 0.0998, 0.9851], ["S", 0.4752, 0.1015, 0.1139], ["Mo", 0.9698, 0.765, 0.0494], ["S", 0.6387, 0.4337, 0.9845], ["S", 0.6405, 0.4344, 0.1131], ["Mo", 0.9724, 0.268, 0.0494], ["S", 0.6351, 0.9308, 0.9866], ["S", 0.6402, 0.9343, 0.1144], ["Zr", 0.3992, 0.8863, 0.5542], ["Zr", 0.2575, 0.8082, 0.431], ["O", 0.806, 0.7451, 0.6246], ["O", 0.4959, 0.2421, 0.4577], ["O", 0.6029, 0.0968, 0.8088], ["La", 0.9063, 0.9083, 0.7127], ["O", 0.456, 0.9748, 0.2626], ["O", 0.6139, 0.599, 0.3303], ["Zr", 0.7806, 0.1151, 0.593], ["Zr", 0.1993, 0.0987, 0.3614], ["Zr", 0.5233, 0.7161, 0.3409], ["O", 0.379, 0.5748, 0.4039], ["Zr", 0.1103, 0.9277, 0.2304], ["Zr", 0.7778, 0.6049, 0.4893], ["O", 0.2939, 0.1878, 0.5717], ["O", 0.1034, 0.6131, 0.4547], ["O", 0.6119, 0.7392, 0.7676], ["O", 0.6648, 0.256, 0.2417], ["O", 0.0941, 0.1654, 0.7485], ["Zr", 0.9964, 0.6975, 0.7831], ["O", 0.4797, 0.6239, 0.5533], ["O", 0.5886, 0.5502, 0.4542], ["Zr", 0.4338, 0.1546, 0.6301], ["Zr", 0.3225, 0.5291, 0.6134], ["O", 0.1511, 0.7733, 0.8526], ["O", 0.7917, 0.0488, 0.8842], ["O", 0.1413, 0.7222, 0.3563], ["O", 0.2544, 0.9005, 0.5057], ["O", 0.7904, 0.3228, 0.7289], ["O", 0.9598, 0.7068, 0.5337], ["La", 0.0503, 0.3612, 0.722], ["O", 0.5036, 0.6486, 0.6632], ["O", 0.8684, 0.6823, 0.4076], ["O", 0.9469, 0.2107, 0.6449], ["La", 0.3578, 0.2921, 0.7432], ["O", 0.271, 0.6843, 0.5859], ["Zr", 0.963, 0.5555, 0.3893], ["O", 0.103, 0.2227, 0.3376], ["O", 0.5877, 0.3688, 0.8017], ["O", 0.4778, 0.1111, 0.5457], ["O", 0.6558, 0.7606, 0.8788], ["O", 0.9097, 0.06, 0.5534], ["La", 0.1578, 0.5299, 0.8489], ["O", 0.0531, 0.9988, 0.6279], ["O", 0.6387, 0.843, 0.4142], ["O", 0.6798, 0.1071, 0.4689], ["O", 0.1635, 0.3916, 0.5636], ["O", 0.8233, 0.6391, 0.7339], ["Zr", 0.6436, 0.7719, 0.6057], ["O", 0.4207, 0.8617, 0.3695], ["La", 0.0133, 0.1114, 0.8354], ["O", 0.6999, 0.4519, 0.5491], ["O", 0.9461, 0.8469, 0.8089], ["O", 0.1277, 0.8359, 0.7233], ["La", 0.3417, 0.9559, 0.791], ["O", 0.3771, 0.6765, 0.2867], ["Zr", 0.9116, 0.0692, 0.2977], ["O", 0.3016, 0.091, 0.2032], ["O", 0.245, 0.3384, 0.6583], ["O", 0.1583, 0.752, 0.2253], ["O", 0.3008, 0.4833, 0.7788], ["Zr", 0.5241, 0.6867, 0.4721], ["La", 0.0356, 0.516, 0.5446], ["O", 0.5337, 0.3926, 0.2374], ["O", 0.4059, 0.792, 0.4783], ["O", 0.0132, 0.0329, 0.2379], ["Zr", 0.8314, 0.7535, 0.333], ["O", 0.4001, 0.8441, 0.7135], ["O", 0.0086, 0.5857, 0.6385], ["Zr", 0.3007, 0.1089, 0.4931], ["O", 0.8743, 0.2043, 0.259], ["Zr", 0.1167, 0.2015, 0.6008], ["O", 0.7317, 0.9447, 0.6561], ["La", 0.7606, 0.4962, 0.6559], ["O", 0.973, 0.9592, 0.3622], ["O", 0.1769, 0.3302, 0.8826], ["O", 0.2425, 0.5758, 0.681], ["O", 0.2272, 0.9734, 0.299], ["O", 0.8038, 0.1167, 0.3636], ["O", 0.2519, 0.2396, 0.4252], ["O", 0.264, 0.9974, 0.4129], ["O", 0.5159, 0.3499, 0.6598], ["O", 0.7986, 0.0093, 0.774], ["O", 0.8014, 0.4683, 0.3313], ["O", 0.8326, 0.2913, 0.5511], ["Zr", 0.6385, 0.8909, 0.8307], ["O", 0.277, 0.1302, 0.8274], ["Zr", 0.7502, 0.3217, 0.8069], ["Zr", 0.8039, 0.2856, 0.3148], ["O", 0.6066, 0.1846, 0.3519], ["O", 0.4206, 0.7825, 0.8177], ["Zr", 0.6608, 0.2732, 0.5065], ["O", 0.3831, 0.2382, 0.3232], ["O", 0.864, 0.5286, 0.8346], ["O", 0.6005, 0.919, 0.5658], ["O", 0.1218, 0.6077, 0.7653], ["O", 0.7292, 0.8657, 0.3068], ["O", 0.9588, 0.3294, 0.8169], ["O", 0.7946, 0.4353, 0.4506], ["O", 0.0781, 0.0112, 0.4983], ["Zr", 0.6107, 0.0307, 0.3966], ["La", 0.5711, 0.3892, 0.381], ["La", 0.9048, 0.0532, 0.454], ["O", 0.0031, 0.4081, 0.3573], ["O", 0.3073, 0.9244, 0.6216], ["Zr", 0.4115, 0.6724, 0.7425], ["Zr", 0.2994, 0.8055, 0.2937], ["O", 0.0379, 0.2929, 0.4542], ["O", 0.9347, 0.7591, 0.2688], ["La", 0.6442, 0.058, 0.7152], ["Zr", 0.169, 0.3731, 0.3966], ["Zr", 0.9588, 0.8779, 0.561], ["O", 0.3937, 0.1065, 0.7128], ["Zr", 0.1981, 0.742, 0.6684], ["O", 0.7558, 0.7831, 0.5171], ["O", 0.6271, 0.1566, 0.6334], ["La", 0.6893, 0.6107, 0.8235], ["Zr", 0.4401, 0.1485, 0.2617], ["H", 0.5272, 0.4597, 0.2614], ["H", 0.6931, 0.2013, 0.2195], ["H", 0.6321, 0.4306, 0.229], ["H", 0.0686, 0.6671, 0.2293], ["H", 0.3473, 0.1851, 0.8547], ["H", 0.1197, 0.8111, 0.8816], ["H", 0.2683, 0.3418, 0.8891], ["H", 0.7871, 0.993, 0.9155]]}, "definitions": "The barrier for holes is the channel's valence edge less the insulator's, and that for electrons is the insulator's conduction edge less the channel's. By our own rule, the glass's valence edge passes over one filled level for every 20 anions, which in oxides usually puts it 0.2 to 0.7 eV under the highest, and with nitrogen can put it further. Its conduction edge passes over up to as many empty levels that are spread over fewer than ten atoms.", "run_times": ["r²SCAN and HSE06 on the channel in our DFT code, 2 runs (3 to 12 atoms): 8 to 30 s each on 16 vCPUs (AMD EPYC, Intel Xeon).", "melt, quench and vibrations of the glass with PET-MAD, 6 runs (97 atoms): 1,274 to 2,112 s each on 4 vCPUs (AMD EPYC, Intel Xeon).", "r²SCAN relaxation of the glass in our DFT code, 6 runs (97 atoms): 145 to 419 s each on 16 vCPUs (AMD EPYC).", "levels of the glass in our DFT code, once with HSE06 and twice with dielectric-dependent PBE0, 6 runs (97 atoms): 240 to 477 s each on 16 vCPUs (AMD EPYC, Intel Xeon).", "melt and quench of the film with PET-MAD, 16 runs (126 atoms): 1,556 to 3,026 s each on 4 vCPUs (AMD EPYC).", "relaxation of the sheet on the film with PET-MAD and D3, 16 runs (162 atoms): 496 to 998 s each on 4 vCPUs (AMD EPYC).", "r²SCAN+rVV10 relaxation of the stack in our DFT code, 16 runs (162 atoms): 68 to 155 s each on 16 vCPUs (AMD EPYC, Intel Xeon)."]}